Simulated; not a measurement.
{"material": "amorphous In₅₉Zn₄₁ oxide", "family": "amorphous oxide semiconductors", "design": {"base": "Zn", "second": "In", "second_percent": 59, "third": null, "third_percent": 0, "fourth": null, "fourth_percent": 0}, "nominal_atomic_percent": {"In": 25.71, "O": 56.43, "Zn": 17.86}, "method": "One cell of this glass, which learned potentials quenched from the melt and DFT then relaxed. One cell's values scatter about the glass's. Springs kept the hot anions from pairing. So fast a quench leaves more disorder than a real glass has, and the composition may really crystallise or unmix. VASP then calculated the cells in r²SCAN+rVV10 at one k-point, without spin. A cell counts as relaxed if no force is over 0.15 eV/Å. A learned potential proposes how the ions follow a strain or a field, and directions in which it slides are pinned. That can leave one cell's modulus a fifth too high. The moduli are Voigt's averages, an upper bound. Neighbours are counted within 1.32 times the cation's usual distance to its three nearest anions, and their means are over the cations. The mean bond length averages each kind of bond's median. The formation energy is from the elements' crystals and molecules, whose runs had their own cutoff and k-meshes, with no correction. The electrons' responses are plain r²SCAN's. ε∞ is from our DFT code, by perturbation theory on a 3×3×3 mesh, with the cells as VASP had relaxed them. The ions' part of κ is VASP's, with Born charges from a finite field at one k-point. The spectrum is VASP's, of independent electrons on a 3×3×3 mesh, with the empty bands raised by HSE06's shift. Tauc's line is fitted where α is 30,000 to 200,000 per cm, and no gap is given where it ends well below the cells' lowest transitions. The index is at 633 nm, from our DFT code's ε∞, with that spectrum's dispersion.", "check_against_measurements": {"summary": "Against measurements on dense films and bulk glasses of oxides and oxynitrides, this method's mean error, and its root-mean-square error in a change, were: density 1% low and 5% (45 cases); Young's modulus 18% low and 21% (29 cases); index 1% high and 3% (34 cases); dielectric constant κ 3% low and 37% (76 cases); Tauc gap 13% low and 23% (31 cases, and 1 with no value). Over amorphous materials of all sorts, they were 1% high and 2% for 50 bond lengths, and 1% high and 13% for 53 coordination numbers. No formation energy or thermal conductivity was compared. Those cases had ε∞ from VASP's finite field at one k-point, so the index and κ with our DFT code's ε∞ haven't been compared with measurements.", "properties": {"density": {"bar": "met", "least_change_taken_as_resolved": "12%"}, "Young's modulus": {"bar": "missed, with an error in a change of 21% (23% among films), against a bar of 11% and 64% for predicting no change", "least_change_taken_as_resolved": "26%"}, "refractive index": {"bar": "missed, with an error in a change of 4.1% among films, against a bar of 3.5% and 19% for predicting no change", "least_change_taken_as_resolved": "7%"}, "dielectric constant κ": {"bar": "missed, with an error in a change of 37% (45% among films), against a bar of 15% and 90% for predicting no change", "least_change_taken_as_resolved": "57%"}, "mean bond length": {"bar": "missed, with an error in a change of 2.7% among films, against a bar of 2% and 22% for predicting no change", "least_change_taken_as_resolved": "4%"}, "mean coordination number": {"bar": "missed, with an error in a change of 13% (15% among films), against a bar of 10% and 69% for predicting no change", "least_change_taken_as_resolved": "17%"}}}, "atoms_in_the_cell": {"In": 26, "O": 57, "Zn": 18}, "density_g_per_cm3": 6.371, "youngs_modulus_gpa": 91.215, "mean_coordination": 5.045, "mean_bond_length_angstrom": 2.099, "formation_energy_ev_per_atom": -1.666, "static_dielectric_constant": 14.715, "refractive_index": 2.231, "bulk_modulus_gpa": 89.318, "shear_modulus_gpa": 34.297, "electronic_dielectric_constant": 4.539, "hse06_gap_between_levels_at_gamma_ev": 1.994, "failures": [], "structure_from_the_learned_potential": {"cubic_cell_side_angstrom": 11.009, "positions_angstrom": {"In": [[5.086, 6.814, 0.126], [0.008, 3.771, 1.905], [9.448, 9.179, 7.2], [5.84, 5.968, 4.052], [0.805, 3.499, 7.133], [6.449, 9.555, 5.988], [1.913, 4.709, 10.83], [7.654, 2.669, 1.723], [1.16, 7.277, 6.888], [1.88, 5.189, 4.289], [7.918, 5.806, 1.595], [0.884, 9.112, 4.148], [0.401, 7.206, 1.659], [3.728, 4.276, 8.24], [7.014, 6.59, 8.106], [10.402, 1.854, 4.23], [6.135, 9.386, 9.401], [3.28, 10.102, 8.154], [9.347, 4.942, 4.631], [6.992, 1.969, 4.797], [8.966, 3.653, 9.957], [6.08, 1.372, 7.989], [4.196, 0.157, 3.546], [10.394, 10.788, 1.778], [4.486, 3.52, 2.308], [2.663, 9.733, 0.425]], "O": [[2.75, 3.285, 1.121], [8.762, 3.062, 5.375], [7.092, 3.168, 8.713], [9.914, 3.428, 8.077], [3.29, 7.741, 0.397], [0.315, 1.673, 2.229], [6.114, 10.945, 4.34], [3.113, 8.45, 6.956], [6.376, 3.497, 3.385], [1.903, 3.524, 9.001], [4.449, 2.285, 9.157], [4.241, 4.981, 10.312], [7.915, 6.337, 3.727], [8.406, 9.201, 5.301], [6.731, 8.207, 0.045], [5.304, 5.354, 7.301], [0.868, 6.596, 10.672], [4.015, 4.889, 3.976], [10.546, 10.751, 3.937], [2.025, 7.152, 4.906], [9.758, 10.063, 10.917], [8.583, 5.745, 9.217], [1.744, 9.225, 9.425], [7.951, 5.569, 6.428], [0.051, 1.741, 6.2], [5.468, 7.735, 5.216], [2.209, 0.771, 7.758], [5.267, 10.424, 7.466], [7.479, 8.649, 7.815], [0.029, 5.4, 6.215], [1.395, 5.435, 2.164], [10.663, 7.425, 3.642], [10.376, 7.464, 8.073], [6.816, 0.312, 9.763], [0.24, 3.839, 4.067], [9.974, 10.961, 8.292], [5.794, 5.97, 1.918], [9.414, 7.048, 0.806], [7.384, 4.316, 0.257], [3.644, 2.113, 3.721], [2.479, 6.185, 8.222], [0.394, 9.282, 6.256], [5.286, 7.461, 9.006], [3.669, 0.218, 1.546], [2.615, 4.042, 6.254], [8.681, 9.449, 2.388], [7.661, 0.795, 6.594], [10.829, 4.147, 10.926], [1.557, 0.588, 10.766], [8.921, 1.912, 0.191], [5.658, 2.331, 0.913], [4.279, 10.29, 10.056], [9.06, 4.229, 2.512], [5.595, 2.688, 6.244], [2.873, 9.816, 4.282], [1.006, 9.266, 1.825], [8.448, 1.371, 3.24]], "Zn": [[2.491, 1.709, 9.453], [10.098, 6.736, 9.942], [0.287, 10.46, 9.694], [2.325, 7.404, 9.717], [9.194, 1.876, 7.088], [6.858, 4.044, 6.959], [4.005, 3.179, 5.264], [0.692, 0.08, 6.87], [5.765, 3.583, 10.29], [8.714, 0.455, 9.973], [9.614, 5.461, 7.536], [2.121, 1.51, 1.45], [8.32, 10.577, 3.893], [8.413, 8.77, 0.631], [3.637, 8.255, 5.051], [8.862, 8.028, 3.763], [4.192, 6.965, 7.456], [5.009, 0.833, 10.957]]}}, "structure_relaxed_by_dft": {"cubic_cell_side_angstrom": 10.976, "positions_angstrom": {"In": [[5.056, 6.769, 0.125], [0.02, 3.761, 1.896], [9.413, 9.169, 7.185], [5.817, 5.931, 4.065], [0.807, 3.481, 7.112], [6.431, 9.523, 5.978], [1.911, 4.701, 10.771], [7.632, 2.669, 1.723], [1.158, 7.262, 6.879], [1.866, 5.186, 4.288], [7.872, 5.793, 1.586], [0.872, 9.071, 4.129], [0.399, 7.176, 1.649], [3.731, 4.248, 8.194], [6.99, 6.568, 8.07], [10.363, 1.851, 4.216], [6.109, 9.347, 9.392], [3.27, 10.077, 8.131], [9.324, 4.944, 4.62], [6.965, 1.964, 4.786], [8.946, 3.636, 9.922], [6.058, 1.363, 7.966], [4.188, 0.166, 3.536], [10.356, 10.768, 1.765], [4.481, 3.571, 2.28], [2.643, 9.705, 0.429]], "O": [[2.741, 3.288, 1.103], [8.714, 3.067, 5.379], [7.093, 3.143, 8.678], [9.895, 3.417, 8.052], [3.273, 7.718, 0.411], [0.323, 1.668, 2.226], [6.101, 10.909, 4.322], [3.098, 8.432, 6.931], [6.359, 3.512, 3.403], [1.9, 3.507, 8.969], [4.44, 2.274, 9.13], [4.229, 4.955, 10.267], [7.864, 6.322, 3.702], [8.376, 9.159, 5.29], [6.687, 8.166, 0.085], [5.305, 5.332, 7.252], [0.869, 6.578, 10.631], [3.99, 4.885, 3.984], [10.513, 10.715, 3.93], [2.016, 7.155, 4.884], [9.729, 10.021, 10.874], [8.542, 5.723, 9.194], [1.733, 9.2, 9.384], [7.952, 5.58, 6.393], [0.055, 1.734, 6.171], [5.457, 7.707, 5.214], [2.22, 0.791, 7.716], [5.249, 10.394, 7.442], [7.46, 8.628, 7.818], [0.046, 5.395, 6.193], [1.402, 5.421, 2.168], [10.619, 7.363, 3.639], [10.336, 7.449, 8.053], [6.782, 0.309, 9.752], [0.239, 3.827, 4.064], [9.924, 10.961, 8.265], [5.721, 5.882, 1.913], [9.381, 7.017, 0.807], [7.363, 4.294, 0.251], [3.632, 2.122, 3.673], [2.48, 6.153, 8.19], [0.381, 9.252, 6.239], [5.262, 7.432, 8.981], [3.675, 0.204, 1.539], [2.611, 4.026, 6.235], [8.655, 9.428, 2.376], [7.637, 0.763, 6.571], [10.797, 4.13, 10.881], [1.542, 0.582, 10.752], [8.915, 1.896, 0.211], [5.644, 2.325, 0.934], [4.258, 10.253, 10.029], [9.038, 4.225, 2.503], [5.573, 2.67, 6.237], [2.851, 9.807, 4.268], [0.99, 9.234, 1.822], [8.423, 1.377, 3.23]], "Zn": [[2.476, 1.701, 9.444], [10.063, 6.724, 9.911], [0.28, 10.44, 9.653], [2.334, 7.384, 9.675], [9.174, 1.849, 7.081], [6.89, 4.021, 6.914], [3.993, 3.166, 5.234], [0.717, 0.08, 6.815], [5.752, 3.558, 10.251], [8.684, 0.459, 9.938], [9.6, 5.459, 7.525], [2.144, 1.512, 1.481], [8.278, 10.548, 3.884], [8.386, 8.742, 0.622], [3.633, 8.241, 5.02], [8.826, 8.001, 3.749], [4.186, 6.946, 7.411], [5.007, 0.823, 10.941]]}}, "run_times": ["melt and quench on the learned potential PET-MAD-S 1.6, 6 runs (101 atoms): 1,981 to 3,466 s each on 16 vCPUs (AMD EPYC, Intel Xeon).", "r²SCAN response to a field in our DFT code, 4 runs (101 atoms): 31 to 36 s each on one H100."]}